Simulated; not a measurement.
{"formula": "BaCa2AgF8", "space_group": "P-1", "property": "refractive index and optical absorption", "method": {"name": "r²SCAN by independent particles, moved to HSE06's gap, without excitons, local fields, phonons or spin–orbit coupling", "program": "dft", "known_error": "We have no test on magnets, and in our tests on 54 other crystals with direct gaps over 1.2 eV, it missed the refractive index measured below the gap by 3% on average."}, "notes": ["The onsets share the error of HSE06's gap. We have no test on such magnets, and in our tests on 44 magnetic insulators of 3d metals HSE06 missed the measured gap by 0.7 eV on average.", "The remaining notes are on the crystal's structure and ground state.", "r²SCAN can choose the wrong magnetic order, or give one to a crystal that really has none."], "caution": "Some of these results are doubtful; see the notes after them.", "structure": {"cell": {"a": 4.028, "b": 5.762, "c": 7.907, "alpha": 86.18, "beta": 89.67, "gamma": 86.34}, "sites": [["Ag", "1a", 0, 0, 0], ["Ba", "1b", 0, 0, 0.5], ["Ca", "2i", 0.496, 0.4886, 0.7598], ["F", "2i", 0.0223, 0.3209, 0.2523], ["F", "2i", 0.0454, 0.2173, 0.7811], ["F", "2i", 0.4326, 0.7518, 0.9845], ["F", "2i", 0.5096, 0.7209, 0.4843]], "relaxed_in": "r²SCAN", "starting_structure": "a calculated one from the Alexandria database"}, "values": {"refractive_index_at_long_wavelengths": 1.56, "electronic_permittivity": 2.42, "refractive_index_at_589_nm": 1.58, "refractive_index_at_589_nm_by_polarisation": {"at 49° from b": 1.5, "at 44° from c": 1.58, "at 41° from b": 1.65}, "birefringence_at_long_wavelengths": 0.118, "birefringence_at_589_nm": 0.143, "abbe_number": 30, "onset_of_direct_absorption_at_1_per_μm_eV": 3.35, "onset_above_band_gap_eV": 0.36, "onset_of_direct_absorption_at_10_per_μm_eV": 4.69, "direct_absorption_at_589_nm_per_μm": 0, "efficiency_of_an_ideal_solar_cell_0.5_μm_thick_by_direct_absorption_percent": 1.3}, "ground_state": {"method": "r²SCAN", "program": "dft", "energy_above_hull_meV_per_atom": 68, "magnetic_order": "ferromagnetic", "kind_of_order_is_decided_in_this_method": false}, "notes_on_the_results": {"notes": ["Every transition is moved up by 1.73 eV, which makes the least direct gap 3.18 eV, as in HSE06. The band gap in HSE06 is 3.00 eV, and without a phonon or the flip of a spin nothing is absorbed between the two.", "The transition across r²SCAN's least direct gap, at Γ, is forbidden or nearly so: its Kane energy 2|p|²/m is under 0.01 eV. No transition at that point up to 3.0 eV higher has a mean Kane energy of 1 eV.", "Some polarisation reaches 1 per μm at 3.26 eV, but from 3.63 to 3.84 eV none does, and only at 4.71 eV do they all. The first polarisation lies at 22° from a and the last at 50° from c, 54° apart. In between, the strongest absorption falls back to 0.00 per μm, at 3.75 eV.", "Up to 10 eV, the mean ε₂, smoothed by 0.1 eV, has peaks of 1.1 at 5.0 eV and 1.0 at 6.4 eV.", "Sunlight (AM1.5G) offers 1.9 mA/cm² above the band gap of 3.00 eV, of which a film 500 nm thick on a mirror, with no reflection at its front, absorbs 0.5 by direct transitions. With only the radiative loss of a perfect absorber with that gap, a film's efficiency would be 1.3%. That is as uncertain as the absorption near the edge.", "The shift exceeds the gap that it corrects, so the strength of the absorption near the edge is uncertain. Where that absorption is strong, the index is uncertain too, even at long wavelengths. In a magnet one shift for all transitions is crude, and those within an ion's own shell, which colour many such crystals, are missing.", "A weaker band lies below the main absorption, and the onset at 1 per μm may be either's.", "The remaining notes are on the crystal's structure and ground state.", "The magnetic order is undecided, since the lowest states are too close to rank with confidence.", "The gap depends on the order: in r²SCAN and on the same k-points, another state, with opposed spins and no net moment, has a gap that is 0.08 eV wider.", "Without a U, the gap in r²SCAN of a compound with moments on an open d shell can be several times too narrow."]}, "run_times": {"this_property": ["HSE06 single point with band energies (12 atoms, 36 k-points, bands at 6 k-points, spin-polarised): 32 s on 16 vCPUs (AMD EPYC).", "r²SCAN single point with independent-particle optics (12 atoms, 240 k-points, 120-point k-mesh for the optics, 107 bands, k·p interpolation between the k-points, spin-polarised): 47 s on 16 vCPUs (AMD EPYC).", "r²SCAN single point with independent-particle optics (12 atoms, 240 k-points, 1 k-point for the optics, 32 empty bands, spin-polarised): 45 s on 16 vCPUs (AMD EPYC).", "Together these used 33 vCPU-minutes."]}}